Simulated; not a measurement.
{"formula": "Ta4AlC3", "space_group": "P6_3/mmc", "property": "the elastic constants, and the bulk, shear and Young's moduli", "method": {"name": "small strains, starting from the crystal as relaxed in r²SCAN+D3", "program": "our DFT code", "run_in": "r²SCAN+D3", "as_run": ["Our DFT code strained the relaxed crystal, in r²SCAN+D3."], "in_general": "The cell is strained slightly along each independent direction, its atoms are relaxed, and the elastic constants are read from the stresses, in the ground state's own method and magnetic order. The moduli are Hill's means for a dense polycrystal at 0 K. They say how a perfect crystal gives at first, and nothing of when it yields or breaks. Our DFT code, VASP or ABINIT gives the forces and stresses, and our own scripts fit the constants to them. Outside our DFT code they also relax the atoms, and they correct VASP's stress for its cutoff.", "caveats": ["Two forms have this group. This is α, of the Ti₄AlN₃ type, and β is calculated apart."]}, "notes": ["Our DFT code strained the relaxed crystal, in r²SCAN+D3."], "caution": "Some of these results are doubtful; see the notes after them.", "structure": {"cell": {"a": 3.115, "c": 24.066}, "sites": [["Ta", "4e", 0, 0, 0.1578], ["Ta", "4f", "1/3", "2/3", 0.0553], ["Al", "2c", "1/3", "2/3", 0.25], ["C", "2a", 0, 0, 0], ["C", "4f", "1/3", "2/3", 0.6081]], "relaxed_in": "r²SCAN+D3", "starting_structure": "a measured one from the Crystallography Open Database"}, "values": {"bulk_modulus_in_GPa": 255, "shear_modulus_in_GPa": 164, "Young's_modulus_in_GPa": 404}, "notes_on_the_results": {"notes": ["Elastic constants in GPa (atoms relaxed under strains of about 2%, x along a and y in the plane of a and b): C₁₁ = 471, C₁₂ = 163, C₁₃ = 157, C₃₃ = 403, C₄₄ = 191.", "A polycrystal, by Hill's mean: bulk modulus 255 GPa, shear modulus 164 GPa, Young's modulus 404 GPa, Poisson's ratio 0.24.", "A strain moves atoms by up to 0.06 Å, so a constant may depend on the strain's size."]}, "run_times": {"this_calculation": ["Our DFT code, r²SCAN+D3 relaxation in a fixed cell for the elastic constants, 5 runs (16 atoms, 1,452 k-points): from 23 s (2 steps) to 2.3 min (6 steps) on 16 vCPUs, summing to 5.3 min.", "Our DFT code, r²SCAN+D3 single point for the elastic constants (16 atoms, 1,452 k-points): 10 s on 16 vCPUs (Intel Xeon).", "Together these used 88 vCPU-minutes."]}}